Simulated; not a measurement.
{"material": "amorphous Al₃₆B₂₅Si₂₂Ge₁₇ oxide", "nominal_atomic_percent": {"Al": 13.36, "B": 9.28, "Ge": 6.31, "O": 62.89, "Si": 8.16}, "how_its_cells_were_made": "The learned potential PET-MAD-S 1.6 cooled 6 melts of about 98 atoms (starting temperature 3800 to 4400 K) at 100 to 120 K/ps, with its pressure corrected to DFT's, to 45% of their starting temperature, and then to 300 K in a few ps. VASP, in r²SCAN+rVV10 without spin, then relaxed each glass's atoms and volume at 0 K. Springs kept the hot anions from pairing. So fast a quench leaves more disorder than a real glass has, and the composition may really crystallise or unmix.", "caution": "Some of these results are doubtful; see the notes after them.", "cell": "Number 3 of 6. One cell's values scatter about the glass's.", "atoms_in_the_cell": {"Al": 13, "B": 9, "Ge": 6, "O": 61, "Si": 8}, "structure": {"method": "A learned potential's quench, last relaxed in r²SCAN+rVV10 by our DFT code.", "cubic_cell_side_angstrom": 11.101, "positions_angstrom": {"Al": [[8.01, 8.18, 1.88], [8.84, 8.65, 4.96], [3.11, 5.86, 2.59], [6.43, 1.37, 7.4], [2.0, 2.57, 9.96], [3.37, 3.95, 6.09], [10.26, 4.92, 2.83], [8.7, 6.6, 10.46], [7.38, 6.19, 3.42], [5.54, 3.74, 2.37], [5.81, 5.91, 0.76], [9.38, 0.27, 3.41], [1.09, 10.39, 2.61]], "B": [[6.05, 5.96, 9.49], [3.95, 8.47, 6.64], [6.8, 10.73, 1.92], [10.11, 1.97, 5.47], [1.36, 4.29, 7.8], [6.13, 8.36, 5.37], [8.08, 4.71, 1.19], [3.64, 4.78, 10.25], [5.48, 11.02, 8.84]], "Ge": [[1.38, 8.81, 7.48], [0.34, 2.1, 1.78], [2.35, 7.16, 0.05], [6.38, 1.17, 4.15], [6.56, 4.53, 7.06], [4.12, 0.57, 2.37]], "O": [[6.76, 0.29, 8.76], [4.95, 5.44, 10.19], [2.53, 0.41, 6.4], [4.51, 5.15, 1.71], [0.18, 1.34, 5.81], [6.87, 1.16, 5.77], [6.39, 5.83, 8.21], [4.83, 8.67, 5.64], [4.77, 0.43, 4.01], [3.65, 2.71, 7.19], [6.67, 6.97, 1.91], [7.5, 0.21, 3.03], [6.48, 2.59, 3.23], [4.76, 0.55, 7.76], [10.99, 6.33, 2.16], [1.03, 3.67, 8.84], [10.75, 0.49, 2.2], [6.04, 4.99, 3.7], [6.73, 4.33, 1.06], [4.98, 4.94, 6.13], [9.38, 1.7, 4.37], [2.7, 10.86, 1.9], [3.99, 2.47, 2.18], [6.27, 6.99, 4.9], [9.73, 2.99, 6.33], [3.67, 6.21, 4.23], [7.85, 4.88, 5.96], [7.18, 9.14, 5.38], [6.83, 6.62, 10.42], [7.43, 9.7, 1.37], [1.54, 2.01, 3.1], [10.12, 4.95, 4.56], [1.36, 10.49, 4.3], [10.37, 3.38, 2.04], [3.43, 3.38, 4.5], [2.56, 5.59, 10.38], [2.64, 8.37, 6.34], [9.65, 9.93, 4.22], [0.47, 7.42, 7.91], [0.66, 7.49, 10.94], [0.4, 10.04, 6.77], [3.53, 3.47, 10.17], [9.28, 7.71, 0.7], [10.18, 5.36, 7.19], [8.47, 7.6, 3.51], [1.95, 4.78, 6.77], [6.52, 3.04, 7.85], [3.73, 8.04, 10.52], [5.59, 0.11, 1.48], [4.8, 10.22, 9.69], [2.25, 9.43, 8.88], [2.68, 7.26, 1.73], [8.81, 5.03, 0.11], [2.43, 1.22, 8.98], [8.47, 5.06, 2.49], [9.18, 7.03, 8.91], [1.12, 2.12, 0.26], [9.44, 7.73, 6.3], [4.44, 8.35, 7.94], [0.27, 9.0, 1.95], [2.08, 4.48, 2.55]], "Si": [[5.11, 5.83, 4.72], [10.04, 6.96, 7.56], [2.7, 3.11, 3.1], [3.22, 1.23, 7.6], [9.5, 4.54, 5.96], [1.09, 0.01, 5.73], [10.93, 7.65, 1.26], [3.77, 9.04, 9.26]]}}, "density": {"method": "The volume that VASP's r²SCAN+rVV10 gave after the learned potential's quench.", "known_error": "It was 4% from the measured density (root mean square) in 45 oxide glasses and dense films.", "g_per_cm3": 2.53}, "thermal_conductivity": {"method": "Calculated by the harmonic theory of Allen and Feldman, in r²SCAN+rVV10 without spin, by our plane-wave PAW DFT code. That relaxed the cell's atoms again at its volume, to 0.003 eV/Å, and found its force constants by perturbation theory, at 500 eV and Γ. They were interpolated to 4×4×4 wavevectors, with the long-ranged forces of the Born charges. A mode's diffusivity sums its couplings to the others by the heat flux, and we gave that sum's delta function a Gaussian's standard deviation of 1.6 meV, which is four spacings of the lower half of the modes. The modes have Bose–Einstein statistics, and the structure is frozen at every temperature. Anharmonicity, the long free paths of sound waves, any electrons' heat and a film's interfaces are left out.", "known_error": "It usually reads low, and it failed its check on films. For about 55 bulk oxide glasses at room temperature, it gave a median 0.8 of the measured value, and 0.65 to 1.1 for eight in ten. About a quarter of those were measured as diffusivities, which we multiplied by our own heat capacities. For 19 oxide and nitride films the median was 0.8 too, but that range was 0.5 to 1.6, and it predicted the changes between one laboratory's films no better than assuming none. In–Zn and In–Ga–Zn oxides read 0.45 to 0.75, and no oxide of Hf or Zr could be checked. Other temperatures are nearly unchecked, and the cold values can be much lower still, as Si₃N₄'s was at 100 K.", "at_300_k_w_per_m_k": 0.644, "along_x_y_and_z_at_300_k_w_per_m_k": [0.672, 0.616, 0.645], "by_temperature_w_per_m_k": {"100 K": 0.34, "150 K": 0.46, "200 K": 0.542, "250 K": 0.601, "300 K": 0.644, "400 K": 0.703, "500 K": 0.738, "600 K": 0.761}}, "dielectric_response": {"method": "Perturbation theory in r²SCAN+rVV10 by our DFT code, on a shifted 2×2×2 mesh, with the ions' part from the harmonic modes at Γ. One soft mode can dominate that part in a cell.", "known_error": "These weren't themselves checked against measurements. In 356 oxide cells both constants were a median 2% above those of a method in VASP, whose static constant erred by about 25% against measured oxides. That one was 1.6 to 1.8 times too high for five of nine films with much La or Zr, and only 0.4 to 0.6 of the four highest measured constants, those of Nb₂O₅, SrTa₂O₆, LaLuO₃ and a bismuth borate.", "electronic_dielectric_constant": 2.31, "static_dielectric_constant": 4.78, "mean_born_charges_e": {"Al": 2.71, "B": 2.1, "Ge": 3.08, "O": -1.6, "Si": 3.1}}, "notes_on_the_results": {"caution": ["In this cell, as last relaxed in r²SCAN+rVV10 by our DFT code, boron has only two neighbours within 2 Å at 1 of 9 sites. The learned potential's fast quench often leaves such atoms, which a real glass needn't have. In r²SCAN+rVV10, cells with them typically have a harmonic mode at 1,800 to 2,100 cm⁻¹, which cells without them lack."]}, "run_times": ["r²SCAN+rVV10 relaxation, perturbation theory with a field and Allen–Feldman sums in our DFT code (97 atoms): 441 s on 16 vCPUs (AMD EPYC)."]}